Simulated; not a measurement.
{"formula": "Ba3TeSe2", "space_group": "Immm", "property": "refractive index and optical absorption", "method": {"name": "r²SCAN+rVV10 by independent particles, moved to HSE06's gap, without excitons, local fields, phonons or spin–orbit coupling", "program": "dft", "known_error": "In our tests on 54 crystals with direct gaps over 1.2 eV, it missed the refractive index measured below the gap by 3% on average, while Abbe numbers were about a quarter too high, and absorption near the edge was often only half the measured."}, "notes": ["If p, d or f levels of Te form a band edge, spin–orbit coupling mixes them, which can shrink the spread between polarisations.", "The onsets share the error of HSE06's gap. In our tests on 150 semiconductors to which it gave 1 to 4 eV, HSE06 missed the measured gap by 0.3 eV on average, and was up to about 1 eV too narrow in ionic ones.", "Coordinates of k are in the reciprocal axes of the conventional cell.", "The remaining notes are on the crystal's structure and ground state.", "The gap in r²SCAN+rVV10 is typically 20 to 30% too narrow, by our tests.", "With spin–orbit coupling a gap in r²SCAN+rVV10 is usually too narrow, so it needn't be nearer the real one than the gap without."], "caution": "Some of these results are doubtful; see the notes after them.", "values": {"refractive_index_at_long_wavelengths": 2.24, "electronic_permittivity": 5.03, "refractive_index_at_589_nm": 2.4, "refractive_index_at_589_nm_by_polarisation": {"along a": 2.41, "along b": 2.4, "along c": 2.41}, "birefringence_at_long_wavelengths": 0.004, "birefringence_at_589_nm": 0.007, "abbe_number": null, "onset_of_direct_absorption_at_1_per_μm_eV": 2.78, "onset_above_band_gap_eV": 0.29, "onset_of_direct_absorption_at_10_per_μm_eV": 3.11, "direct_absorption_at_589_nm_per_μm": 0, "efficiency_of_an_ideal_solar_cell_0.5_μm_thick_by_direct_absorption_percent": 6.5}, "structure": {"cell": {"a": 4.757, "b": 6.769, "c": 14.317}, "sites": [["Ba", "2a", 0, 0, 0], ["Ba", "4i", 0, 0, 0.3236], ["Te", "2d", 0.5, 0, 0.5], ["Se", "4j", 0.5, 0, 0.1652]], "relaxed_in": "r²SCAN+rVV10", "starting_structure": "a calculated one from the Alexandria database"}, "ground_state": {"method": "r²SCAN+rVV10", "program": "dft", "energy_above_hull_meV_per_atom": 18, "magnetic_order": "none"}, "notes_on_the_results": {"notes": ["Every transition is moved up by 0.46 eV, which makes the least direct gap 2.77 eV, as in HSE06. The band gap in HSE06 is 2.49 eV, and without phonons nothing is absorbed between the two.", "The transition across r²SCAN+rVV10's least direct gap, at the zone-boundary point k = (0, 0, 1), is allowed: its Kane energy 2|p|²/m is 1.32 eV, as a mean over polarisations (4.0 along a, 0.00 along b and 0.00 along c). That is summed over the 2 transitions within about 0.03 eV of the lowest. Another strong transition lies only 0.14 eV higher, and isn't counted.", "Some polarisation reaches 1 per μm at 2.77 eV, and at 2.87 eV all of them do, a spread of 0.10 eV. By axis, it is first reached at 2.77 eV along a, 2.87 eV along b and 2.78 eV along c.", "Up to 10 eV, the mean ε₂, smoothed by 0.1 eV, has a peak of 8.0 at 6.3 eV.", "The mean index rises by 0.1712 from 656 to 486 nm, for an Abbe number of 8.2, which doesn't count, since with phonons the crystal would absorb some of that light across its indirect gap.", "Sunlight (AM1.5G) offers 6.3 mA/cm² above the band gap of 2.49 eV, of which a film 500 nm thick on a mirror, with no reflection at its front, absorbs 3.2 by direct transitions. With only the radiative loss of a perfect absorber with that gap, a film's efficiency would be 6.5%.", "Spin–orbit coupling, which is left out, narrows the least direct gap by 0.21 eV, and may move the onsets by as much.", "The remaining notes are on the crystal's structure and ground state.", "Another structure of this formula, one from OQMD in space group P-3m1, lies 7 meV per atom below the crystal."]}, "run_times": {"this_property": ["HSE06 single point with band energies, 2 runs (6 atoms, 48 k-points): 11 s (bands at 1 k-point) and 15 s (bands at 3 k-points) on 16 vCPUs (AMD EPYC).", "r²SCAN+rVV10 single point with independent-particle optics (6 atoms, 64 k-points, 32-point k-mesh for the optics, 94 bands, k·p interpolation between the k-points): 41 s on 4 vCPUs (AMD EPYC).", "r²SCAN+rVV10 single point with independent-particle optics (6 atoms, 64 k-points, 1 k-point for the optics, 29 empty bands): 22 s on 4 vCPUs (AMD EPYC).", "Together these used 11 vCPU-minutes."]}}